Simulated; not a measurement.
{"formula": "Ag4Au3Ga", "space_group": "Immm", "property": "relaxed structure and formation energy", "method": {"name": "r²SCAN", "program": "dft", "known_error": "On alloys and other crystals with few anions or none in our tests, it missed measured formation enthalpies by 0.05 eV per atom and volumes by 1.5% on average. Its competing phases and elements may have used any of our builds. Put on one zero, their energies agreed within 0.13 meV per atom in nine of ten, but about one magnetic run in fifty ended in another state."}, "notes": ["A learned potential took the relaxation's first steps, and DFT finished it. No distortion of lower symmetry was looked for, except any that an order of spins or orbitals brings, so the crystal may be unstable against one.", "The values with spin–orbit coupling rest on a further run, with no atom moved. All the others leave it out.", "The hull is built from a list of measured and predicted phases of these elements, in the same method. Most of those were relaxed by a learned potential and then loosely by DFT, which in a few left the potential's cell as it was.", "In our tests the cohesive energies of 22 transition metals missed by 0.4 eV per atom on average, and a compound carries its elements' errors in proportion.", "The states at the Fermi level are averaged over about 0.1 eV.", "A label such as Ag1 counts that element's sites, in the structure's order.", "The formation energy is relative to fcc Ag, fcc Au and α-Ga.", "Our list of phases has no other structure of this formula, so none was compared."], "structure": {"cell": {"a": 4.643, "b": 4.713, "c": 12.651}, "sites": [["Ag", "4i", 0, 0, 0.2493], ["Ag", "4j", 0.5, 0, 0.1228], ["Au", "2a", 0, 0, 0], ["Au", "4j", 0.5, 0, 0.3777], ["Ga", "2c", 0.5, 0.5, 0]], "relaxed_in": "r²SCAN", "before_relaxation": {"source": "a calculated one from the Alexandria database", "space_group": "C2/m", "cell": {"a": 13.062, "b": 4.832, "c": 4.874, "beta": 111.27}, "sites": [["Ag", "4i", 0.2503, 0, 0.2395], ["Ag", "4i", 0.3771, 0, 0.8654], ["Au", "2a", 0, 0, 0], ["Au", "4i", 0.1228, 0, 0.6181], ["Ga", "2d", 0, 0.5, 0.5]]}}, "values": {"formation_energy_eV_per_atom": -0.025, "energy_above_hull_meV_per_atom": 79, "cohesive_energy_eV_per_atom": 3.1, "band_gap_eV": 0.0, "states_at_fermi_level_per_eV_per_atom": 0.28, "unenhanced_sommerfeld_coefficient_mJ_per_K2_per_mol_of_atoms": 0.65, "density_g_per_cm3": 13.1, "volume_Å3_per_atom": 17.3, "magnetic_order": "none", "formation_energy_with_spin_orbit_eV_per_atom": -0.025, "band_gap_with_spin_orbit_eV": 0.0, "states_at_fermi_level_with_spin_orbit_per_eV_per_atom": 0.28, "dimensions_of_bonding": 3, "is_polar": false, "nearest_neighbours_Å": {"Ag–Au": 2.79, "Au–Ga": 2.79, "Ag–Ag": 2.82}, "neighbours": {"Ag1": "8 Ag (2 at 2.82, 2 at 2.86 and 4 at 3.31 Å), 5 Au (2 at 2.83, 2 at 2.85 and 1 at 3.15 Å) and 1 Ga at 3.17 Å", "Ag2": "7 Au (2 at 2.79, 1 at 3.23 and 4 at 3.31 Å), 5 Ag (2 at 2.82, 2 at 2.86 and 1 at 3.11 Å) and 2 Ga at 2.82 Å", "Au1": "6 Ag (4 at 2.79 and 2 at 3.15 Å) and 4 Au at 2.82 Å", "Au2": "2 Ga at 2.79 Å, 3 Au (2 at 2.82 and 1 at 3.09 Å) and 9 Ag (4 at 2.83 to 2.85 and 5 at 3.23 to 3.31 Å)", "Ga": "4 Au at 2.79 Å and 6 Ag (4 at 2.82 and 2 at 3.17 Å)"}, "lowest_mixture_of_other_formulas": [{"formula": "Ag3Au", "space_group": "Pm-3m", "share_of_atoms": 0.4, "formation_energy_eV_per_atom": -0.059, "structure_is_from": "the Materials Project"}, {"formula": "Ag4Au3", "space_group": "Immm", "share_of_atoms": 0.35, "formation_energy_eV_per_atom": -0.074, "structure_is_from": "Alexandria"}, {"formula": "AuGa", "space_group": "Pnma", "share_of_atoms": 0.25, "formation_energy_eV_per_atom": -0.219, "structure_is_from": "the Materials Project"}], "energy_above_that_mixture_meV_per_atom": 79}, "notes_on_the_results": {"notes": ["The crystal's relaxation began in space group C2/m with 8 atoms in the primitive cell, and ended within 0.03 Å of the higher symmetry of space group Immm.", "No lower state came from starting with parallel spins."]}, "run_times": {"relaxation_and_ground_state": ["The learned potential PET-MAD, first guess at the structure, which DFT may not use (8 atoms): 23 s on 4 vCPUs (AMD EPYC).", "r²SCAN single point, 4 runs (8 atoms): from 12 s (243 k-points, light settings) to 20 s (243 k-points, spin-polarised, light settings) on 4 vCPUs (AMD EPYC), summing to 64 s.", "r²SCAN relaxation, 2 runs (8 atoms): 30 s (256 k-points, 14 steps) and 42 s (600 k-points, 12 steps) on 16 vCPUs (AMD EPYC).", "r²SCAN single point with band energies (8 atoms, 378 k-points, bands at 432 k-points): 13 s on 16 vCPUs (AMD EPYC).", "r²SCAN single point with density of states (8 atoms, 144 k-points, 1,152-point k-mesh for the density of states): 9 s on 16 vCPUs (AMD EPYC).", "r²SCAN+SOC single point with density of states (8 atoms, 144 k-points, 1,152-point k-mesh for the density of states): 34 s on 16 vCPUs (AMD EPYC).", "Together these used 40 vCPU-minutes."]}}